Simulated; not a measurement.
{"film": "amorphous In–Ga oxide (In:Ga = 2:1)", "defect": "one H in an oxygen vacancy", "method": "Plane-wave PAW DFT in VASP 6.6.1, with the potentials In_d, Ga_d_GW, Zn, O and H, at 450 eV, in a periodic amorphous cell of about 72 metal atoms, made self-consistent at the one k-point (¼, ¼, ¼). Each run begins with a rough one in PBEsol, which in a charged cell gives a BRMIX warning, as it starts from neutral atoms. Every run is a single point at a structure that r²SCAN relaxed in our DFT code, in a cell that a learned potential had quenched. A defect's structure is a minimum from a search about one site. It needn't be the lowest there, nor its charge the stable one. The cell has one defect for about 100 O, and a uniform background cancels any charge. Its O are matched to the perfect film's by the least movement, which also names any vacant site, and a distance from the defect is from the nearest of that site and its H. r²SCAN and LAK are meta-GGAs, and HSE06 is a screened hybrid. A quadrupole coupling, as NMR sees it, is C_Q = eQV_zz/h, where V_zz is the largest principal value in size of the electric field gradient at the nucleus, with the atoms at rest and no spin. η is that tensor's asymmetry, from 0 to 1, and near 1 the sign of C_Q means little. Q is 2.85783 for ²H, −25.58 for ¹⁷O, 772 for ¹¹⁵In, 107 for ⁷¹Ga and 122 for ⁶⁷Zn, in mb (Pyykkö, Mol. Phys. 116, 1328, 2018), the last good to 8%. The cores are frozen, so their polarisation is left out. The atoms described are any H, any hydroxyl's O, the nearest metal to any H on metal and, where electrons are trapped, the nearby metal or pair of metals whose spheres gain most s electrons in r²SCAN. Beside an H, those must also match the metals that hold the electrons in our DFT code. If that leaves no O or no metal, the most changed one is added, which is that within 4 Å whose 1s level the defect moves most, up or down. In, Ga and Zn count as bonded to O within 2.65, 2.35 and 2.5 Å, and to H within 2.45, 2.2 and 2.25, and H to O within 1.3.", "film's_making": "The film is modelled by 8 cubic, periodic and stoichiometric cells of 180 atoms, with no surface and no hydrogen of their own. A learned potential cooled each from a melt, at 10 K/ps from 1,900 to 700 K, at no pressure. r²SCAN relaxed the cells to zero pressure, though a cube keeps a shear stress of about 1 GPa, and aged them: it put a vacancy (neutral, and +2) or a proton at each O, or a hydride beside each metal atom, relaxed, undid that and relaxed again, and kept any form that was over 0.04 eV lower with no O–O or metal–metal bond. A wider search can still find lower ones. A sputtered or ALD film isn't made so, and its structure may differ.", "known_errors": "Against PySCF's r²SCAN with all electrons in 11 small molecules, the gradients at In, Ga and Zn were on average 10 to 12% too small with the usual potentials, and 2 to 4% with semicore ones, which free the next s and p shells. With either they were about 4% too small at O, and 3% too large at H. In four cells of amorphous InGaZnO₄, semicore potentials raised In's by 10%, Ga's by 9% and Zn's by 4%. No value here is corrected for that. In five defects' cells with the usual potentials, a cutoff of 600 eV or four k-points moved an element's in r²SCAN by under 1% on average. No larger cell was tried, and no second code has repeated a film.", "lab_check": "Against seven measured couplings of Zn, Ga and O in crystalline oxides and hydroxides, r²SCAN's median miss was 20%, which misses our bar of 15%, LAK's 20% and HSE06's 18%. r²SCAN's were 20 to 26% too small at three Ga, 43% at the one Zn, and up to 17% too large at three O. With semicore potentials, which we tried afterwards, its median miss was 18%. We found none at In or H, or in a film.", "series": "Quadrupole couplings: single H atoms in oxygen vacancies in amorphous In–Ga oxide (In:Ga = 2:1)", "cell": {"name": "cell 7, site 164", "atoms_with_no_defect": "In48 Ga24 O108", "side_Å": 13.21, "film's_density_g/cm³": 6.44}, "charge": "+1", "hydrogen_is": "H on metal", "metals_about_the_vacant_site_in_the_perfect_film": "InGa2", "atoms_within_4_Å_of_the_defect_or_described_below,_by_their_numbers_in_this_cell,_xyz_in_Å": "the vacant site: -0.12 -0.35 -0.03; H 179: 0.00 0.00 0.00; Ga 62: 0.68 1.12 -0.88; In 28: -0.99 0.80 2.08; Ga 58: 1.02 -2.44 0.60; O 114: -1.00 2.43 0.61; O 101: 2.38 -1.21 0.64; O 117: 2.00 0.09 -1.88; O 92: 0.57 -2.74 -1.24; O 83: -0.03 -2.25 2.09; In 1: -1.60 -2.23 -1.71; O 153: 0.91 1.48 2.36; O 128: -2.81 0.13 1.09; O 75: -0.26 1.96 -2.23; O 148: -0.65 -0.94 -3.03; O 98: 1.89 2.47 -0.33; O 132: -2.04 -3.19 0.20; Ga 64: 3.33 -0.73 -0.84; In 26: 1.31 -1.82 -3.13; In 13: 1.06 3.39 1.51; In 23: -1.76 3.17 -1.35; In 29: -3.54 -1.85 1.02; O 134: -3.16 1.61 -1.58; O 85: -3.53 -1.29 -1.73", "nuclei": [{"nucleus": "²H of atom 179", "is": "an H on metal", "neighbours_(and_how_many_O_each_metal_has)": "Ga at 1.58 Å (3 O), In at 2.44 Å (5 O); nearest O at 2.70 and 2.74 Å", "C_Q_MHz": {"r²SCAN": 0.071, "LAK": 0.074, "HSE06": 0.072}, "η": {"r²SCAN": 0.17, "LAK": 0.18, "HSE06": 0.18}}, {"nucleus": "¹⁷O of atom 92", "is": "the most changed O within 4 Å", "neighbours_(and_how_many_O_each_metal_has)": "Ga at 1.92 Å (4 O), In at 2.23 Å (6 O), In at 2.27 Å (5 O), In at 2.40 Å (6 O)", "from_the_defect_Å": 2.77, "in_the_perfect_film": "Ga at 2.00 Å (5 O), In at 2.14 Å (6 O), In at 2.23 Å (6 O), In at 2.29 Å (5 O)", "moved_from_there_Å": 0.18, "in_the_perfect_film_in_r²SCAN": {"C_Q_MHz": -2.04, "η": 0.91}, "C_Q_MHz": {"r²SCAN": -3.03, "LAK": -2.91, "HSE06": -3.1}, "η": {"r²SCAN": 0.9, "LAK": 0.87, "HSE06": 0.93}}, {"nucleus": "⁷¹Ga of atom 62", "is": "the nearest metal to an H on metal", "neighbours": "O at 1.85, 1.89 and 1.94 Å; H at 1.58 Å; nearest metal In at 3.22 Å", "from_the_defect_Å": 1.58, "in_the_perfect_film": "O at 1.86, 1.86, 1.92, 1.97 and 2.35 Å; nearest metal In at 3.15 Å", "moved_from_there_Å": 0.05, "in_the_perfect_film_in_r²SCAN": {"C_Q_MHz": 19.5, "η": 0.87}, "C_Q_MHz": {"r²SCAN": -24.6, "LAK": -24.6, "HSE06": -25.2}, "η": {"r²SCAN": 0.83, "LAK": 0.85, "HSE06": 0.84}}], "other_atoms_within_4_Å": {"columns": "the atom (and its neighbours), its distance from the defect in Å, C_Q in MHz in the perfect film in r²SCAN, the same here in r²SCAN, LAK and HSE06, and η here in r²SCAN", "rows": ["In 28 (5 O and 1 H, was 7 O) 2.44 -163 249 246 264 0.69", "Ga 58 (4 O, was 5 O) 2.46 8.9 13.6 13.6 14.1 0.66", "O 114 (In4, was In4Ga) 2.70 2.13 2.23 2.09 2.37 0.44", "O 101 (InGa2) 2.73 5.72 5.49 5.12 5.70 0.16", "O 117 (InGa3) 2.74 2.39 1.97 1.87 2.04 0.34", "O 83 (In2Ga, was In3Ga) 2.85 3.18 4.69 4.42 4.90 0.81", "In 1 (5 O) 2.92 252 234 230 247 0.97", "O 153 (In3) 2.93 5.70 5.28 4.85 5.55 0.35", "O 128 (In3Ga) 2.95 3.23 3.82 3.61 3.94 0.69", "O 75 (In2Ga) 2.98 4.24 4.14 3.86 4.33 0.59", "O 148 (In3) 3.10 4.68 5.60 5.18 5.87 0.75", "O 98 (In3Ga) 3.13 2.05 -1.75 -1.73 -1.75 0.78", "O 132 (In4) 3.44 -2.14 3.15 2.96 3.33 0.74", "Ga 64 (4 O) 3.52 14.3 16.1 16.2 16.7 0.57", "In 26 (6 O) 3.72 221 165 162 175 0.63", "In 13 (6 O) 3.86 172 170 169 178 0.99", "In 23 (6 O) 3.87 -141 145 144 152 0.70", "In 29 (5 O) 3.88 181 146 144 153 0.88", "O 134 (In2Ga) 3.89 5.48 5.53 5.04 5.82 0.07", "O 85 (In3) 3.93 3.88 4.03 3.80 4.22 0.58"]}, "run_times": ["r²SCAN ground state, with core levels and field gradients, in VASP, 2 runs (180 atoms): 578 to 745 s each on 16 vCPUs (AMD EPYC, Intel Xeon).", "LAK ground state, with core levels and field gradients, in VASP (180 atoms): 873 s on 16 vCPUs (AMD EPYC).", "HSE06 ground state, with core levels and field gradients, in VASP (180 atoms): 3,689 s on 16 vCPUs (AMD EPYC)."]}